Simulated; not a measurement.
{"formula": "Sr3In2Sn2", "space_group": "C2/m", "property": "band gap", "method": {"name": "HSE06, without phonons or spin–orbit coupling", "program": "dft", "known_error": "In our tests HSE06 closed several narrow gaps, of up to 0.3 eV, and an optical one of 0.75 eV. A zero can also be false where the real crystal has a lower symmetry."}, "caution": "The crystal's structure or ground state is in some doubt; see the notes after the results.", "values": {"band_gap_eV": 0.0, "band_gap_with_spin_orbit_eV": null}, "structure": {"cell": {"a": 12.281, "b": 4.903, "c": 8.671, "beta": 113.78}, "sites": [["Sr", "2a", 0, 0, 0], ["Sr", "4i", 0.1753, 0, 0.6312], ["In", "4i", 0.3126, 0, 0.0597], ["Sn", "4i", 0.4659, 0, 0.6529]], "relaxed_in": "r²SCAN", "starting_structure": "a calculated one from the Alexandria database"}, "ground_state": {"method": "r²SCAN", "program": "dft", "energy_above_hull_meV_per_atom": 63, "band_gap_eV": 0.0, "band_gap_with_spin_orbit_eV": 0.0, "magnetic_order": "none"}, "notes_on_the_results": {"notes": ["HSE06 with spin–orbit coupling wasn't run, since so plain a metal would have no gap with it either.", "The remaining notes are on the crystal's structure and ground state.", "Another structure of this formula, one built by analogy with a form of Sr₃Al₂Sn₂, in space group Immm, lies 33 meV per atom below the crystal."]}, "run_times": {"this_property": ["HSE06 single point with band energies (7 atoms, 81 k-points, bands at 12 k-points): 21 s on 16 vCPUs (AMD EPYC)."]}}